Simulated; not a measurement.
{"formula": "CaZn(SO4)2", "space_group": "C2/m", "property": "elastic stiffness", "method": {"name": "r²SCAN, from the stresses under strains of about 1% with the atoms relaxed, at 0 K", "program": "dft", "known_error": "In our tests of r²SCAN on semiconductors and insulators without moments, the bulk modulus was typically 6% from the measured one (167 crystals), and the shear modulus 4%, mostly too high (57)."}, "notes": ["The constants are the independent ones, in Voigt's notation, with x along a and y in the plane of a and b.", "The first three moduli are a polycrystal's, as Hill's means of Reuss's and Voigt's bounds, and they give the sound speeds and the Debye temperature. The hydrostatic bulk modulus is a single crystal's, in the limit of zero pressure. The minimum conductivity is Cahill's estimate of what vibrations alone would carry in the same solid fully disordered, at high temperature, and isn't the crystal's.", "An elastically stable crystal can still have unstable vibrations.", "The remaining notes are on the crystal's structure and ground state.", "The gap in r²SCAN is typically 20 to 30% too narrow, by our tests."], "structure": {"cell": {"a": 7.987, "b": 5.249, "c": 7.062, "beta": 92.79}, "sites": [["Ca", "2a", 0, 0, 0], ["Zn", "2c", 0, 0, 0.5], ["S", "4i", 0.3626, 0, 0.7288], ["O", "4i", 0.2468, 0, 0.5628], ["O", "4i", 0.2806, 0, 0.9106], ["O", "8j", 0.0287, 0.2682, 0.276]], "relaxed_in": "r²SCAN", "starting_structure": "a calculated one, made by putting other elements into a structure from the Materials Project or the Crystallography Open Database and relaxing it with the learned potential PET-OMat"}, "values": {"bulk_modulus_GPa": 64.6, "shear_modulus_GPa": 36.8, "young_modulus_GPa": 92.8, "poisson_ratio": 0.26, "elastically_stable": true, "elastic_constants_GPa": {"C11": 94.2, "C12": 37.9, "C13": 29.2, "C22": 164, "C23": 60.3, "C33": 102, "C44": 51.9, "C55": 37.0, "C66": 27.6, "C15": -15.4, "C25": 2.1, "C35": 3.5, "C46": 0.0}, "density_g_per_cm3": 3.34, "hydrostatic_bulk_modulus_GPa": 60.8, "bulk_modulus_bounds_GPa": [60.8, 68.3], "shear_modulus_bounds_GPa": [34.8, 38.8], "universal_anisotropy_index": 0.69, "bulk_over_shear_modulus": 1.75, "young_moduli_along_x_y_z_GPa": [75.2, 123, 76.3], "linear_compressibilities_along_x_y_z_per_TPa": [8.41, 1.84, 6.21], "longitudinal_sound_speed_km_per_s": 5.83, "transverse_sound_speed_km_per_s": 3.32, "mean_sound_speed_km_per_s": 3.69, "debye_temperature_K": 476, "minimum_lattice_thermal_conductivity_W_per_m_K": 1.3}, "ground_state": {"method": "r²SCAN", "program": "dft", "energy_above_hull_meV_per_atom": 16, "magnetic_order": "none"}, "run_times": {"this_property": ["r²SCAN relaxation in a fixed cell for the elastic constants, 9 runs (12 atoms, 128 k-points): from 6 s (1 step) to 19 s (6 steps) on 16 vCPUs (AMD EPYC), summing to 2.0 min."]}}